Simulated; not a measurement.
{"formula": "KIO4", "space_group": "I4_1/a", "property": "point defect", "of": {"defect": "Cr on K's site"}, "method": {"name": "r²SCAN supercell at one k-point, searched from several starting structures in PBEsol, corrected for its size, and set against HSE06's band edges", "program": "VASP 6.6.1, with our DFT code for the band edges and the permittivity, and pydefect 0.10.1 for the correction", "known_error": "Twenty-nine levels of Ti to Cu, nearly all in tetrahedral semiconductors, were 0.2 eV from measured ones on average, but both in gaps of over 3.5 eV were 0.8 too high; formation energies were 0.5 eV off for Schottky and Frenkel pairs, nearly all in halides, and a like calculation of neutral oxygen vacancies was 0.8 eV off."}, "notes": ["Charges from +3 to −3 were calculated, in a supercell of 60 atoms whose images lie 11.0 Å apart. There, at one mean-value k-point, away from Γ, VASP relaxed 42 defect structures with PBEsol, and then, with r²SCAN, the best at each charge that the defect held. A relaxation stops, often at its first step in the second functional, once it is predicted to gain under 4 meV more in the first or 8 meV in the second, and that gain is counted. One that runs out of steps may have up to 50 meV left. The size correction (after Kumagai and Oba) uses a static permittivity of 5.4 to 5.9 by axis.", "Only the nearest neighbours are listed, so longer bonds may be left out.", "The remaining notes are on the crystal's structure and ground state.", "The gap in r²SCAN is typically 20 to 30% too narrow, by our tests."], "caution": "Some of these results are doubtful; see the notes after them.", "values": {"stable_charges": null, "transition_levels": null, "formation_energy_with_fermi_level_at_valence_band_top_eV": null, "formation_energy_with_fermi_level_in_mid_gap_eV": null}, "structure": {"origin_choice": 2, "cell": {"a": 5.746, "c": 12.481}, "sites": [["K", "4a", 0, 0.25, 0.125], ["I", "4b", 0, 0.25, 0.625], ["O", "16f", 0.1334, 0.0314, 0.7046]], "relaxed_in": "r²SCAN", "starting_structure": "a calculated one from the Materials Project"}, "ground_state": {"method": "r²SCAN", "program": "our DFT code", "energy_above_hull_meV_per_atom": 78, "magnetic_order": "none"}, "notes_on_the_results": {"notes": ["The band edges are HSE06's, by our DFT code, 4.4 eV apart. Aligned by the mean electrostatic potential, HSE06's valence-band top lies 0.85 eV below r²SCAN's, and its conduction-band bottom 0.45 eV above r²SCAN's, whose gap is 3.14 eV with the supercell's settings. These values leave out spin–orbit coupling, which hardly changes the ground state's gap. Unless it is said below, a deep level stays put while those edges move, so its depth changes by that edge's shift.", "The defect's levels aren't settled, since at a charge of +3, +1, 0, −1, −2 and −3 the whole cell rearranged. Started from the same rearrangement, the perfect supercell gains nothing that matters in PBEsol, so the rearrangement is the defect's own, and reaches too far for this cell.", "The study goes on without counting those runs of the defect, so none of the numbers below is settled. That leaves no calculated state at a charge of +3, though one there may be stable. It may lie far lower, so any formation energy below may be far too high, and any charge beyond those that were calculated is a guess. As the Fermi level rises through the gap, the defect's charge goes from 0 to −1, then −2. (0/−1) isn't settled: at a charge of 0, a state that holds its hole may be missing. (−1/−2) isn't settled: at a charge of −1, a state that holds its hole may be missing. It isn't known whether the defect can turn positive.", "At a charge of −3, it has 6 O at 1.62 to 1.98 Å, where K had 8 O at 2.78 to 2.84 Å (of which 2 O are now 3.14 to 3.20 Å away), and lies 0.6 Å off the site, and 3 O atoms have moved 1.4 to 1.8 Å off their sites, and two O have formed a bond of 1.44 Å. At a charge of −2 the defect has the trapped hole. 45% of its orbital is on one O, with 42% on another O nearby. The first O's bond to Cr, of 1.98 Å, shortens by 0.02 Å, and its bond to K, of 2.74 Å, lengthens by 0.10 Å. The angle between those two bonds opens from 157° to 171°.", "Formation energy, not settled: 3.93 eV with the Fermi level in mid-gap (7.86 eV or less at the valence-band top and −0.51 eV at the conduction-band bottom), with chemical potentials, counted from the elements at 0 K, of −7.26 eV for Cr and −3.91 eV for K, in equilibrium with I₂ gas at 1000 K and 1 bar, solid KIO₃ from the Materials Project and solid K₂Cr₂O₇ from the Materials Project. By these energies the crystal can't form from I₂ and O₂ at 1000 K and 1 bar (−1.06 eV for I and −1.10 eV for O), so, of the growths that its competing phases allow, the one that needs the least of those gases is taken, whether or not it is the best. Where the energy is below zero, the defect would form until it had moved the Fermi level. These energies put the crystal 73 meV per atom above its competing phases of other formulas, so it is taken as level with them, which narrows the chemical potentials' range or fixes them.", "At a charge of +3, +1, 0, −1, −2 and −3 at least one starting structure didn't settle, or rearranged the whole cell, and is left out. Where Cr has a partly filled d or f shell, its levels are less sure, since r²SCAN misplaces such a shell.", "These further numbers aren't settled. States at a charge of +3, +1, 0, −1, −2 and −3 aren't counted, since the whole cell rearranged. If they are counted, then by r²SCAN's own states, at +3, +2, +1, 0, −1, −2 and −3, without the trapped one, (+3/+1) lies 1.19 eV above the valence-band top, (+1/0) lies 1.76 eV above the valence-band top, (0/−1) lies 2.05 eV above the valence-band top, (−1/−3) lies 0.86 eV below the conduction-band bottom, the metastable (−1/−2) lies 0.64 eV below the conduction-band bottom and the uncounted state at a charge of −2 misses being stable by 0.22 eV. The formation energy in mid-gap is then 2.55 eV, under the conditions of growth that favour the defect most."]}, "run_times": {"this_property": ["Our DFT code, r²SCAN single point (12 atoms, 4×4×4 k-mesh): 11 s on 4 vCPUs (Intel Xeon).", "Our DFT code, HSE06 single point with band energies (12 atoms, 32 k-points, bands at 1 k-point): 17 s on 16 vCPUs (AMD EPYC).", "Our DFT code, r²SCAN single point with band energies (12 atoms, 5×5×5 k-mesh, bands at 4 k-points): 13 s on 4 vCPUs (Intel Xeon).", "Our DFT code, r²SCAN DFPT Γ-point phonons, permittivity and Born charges with their ground state (12 atoms, 4×4×4 k-mesh, further k-points of its own for the field's response): 17 s on 16 vCPUs (AMD EPYC).", "pydefect, finite-size charge corrections, 47 runs: 2 to 4 s each on 4 vCPUs, summing to 1.9 min.", "Its runs, timed or not, include those on the perfect crystal, and any on an element, but not those behind its hull of competing phases."]}}